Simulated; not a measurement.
{"formula": "C10H10O5Pb", "space_group": "P-1", "property": "Bader charges", "method": {"name": "r²SCAN+rVV10, with Bader's analysis of the density", "program": "our DFT code", "known_error": "In our tests on over 100 crystals, our DFT code's and VASP's mean charges of an element differed by 0.01 e in the median, and by about 0.3 e at most, in perchlorates, where our DFT code's match a calculation with all the electrons."}, "notes": ["Sites are numbered by element in the order of the structure's list, and are given only where an element's atoms differ by 0.05 e or more.", "A Bader charge is not an oxidation state: in a salt it's usually smaller, and in an alloy it also counts how the atoms share the space.", "Our own script averages the atoms' charges, and gives any maximum of the density on a bond between two like atoms of a non-metal or metalloid to those atoms.", "The values leave out spin–orbit coupling.", "The remaining notes are on the crystal's structure and ground state.", "The gap in r²SCAN+rVV10 is typically 20 to 30% too narrow, by our tests."], "caution": "The crystal's structure or ground state is in some doubt; see the notes after the results.", "values": {"mean_charges_e": {"Pb": 1.51, "H": 0.17, "C": 0.31, "O": -1.27}, "charges_of_unlike_sites_e": {"H1": 0.03, "H2": 0.06, "H3": 0.05, "H4": 0.04, "H5": 0.07, "H6": 0.64, "H7": 0.08, "H8": 0.07, "H9": 0.04, "H10": 0.62, "C1": -0.02, "C2": -0.03, "C3": -0.06, "C4": -0.02, "C5": -0.05, "C6": 1.72, "C7": -0.01, "C8": 1.7, "C9": -0.04, "C10": -0.05}, "mean_basin_volumes_Å3": {"Pb": 21.7, "H": 5.5, "C": 8.9, "O": 16.0}}, "structure": {"cell": {"a": 7.162, "b": 7.902, "c": 9.472, "alpha": 83.57, "beta": 76.52, "gamma": 73.03}, "sites": [["Pb", "2i", 0.2386, 0.1236, 0.4024], ["H", "2i", 0.1034, 0.0383, 0.0331], ["H", "2i", 0.0878, 0.3179, 0.7203], ["H", "2i", 0.2328, 0.575, 0.1605], ["H", "2i", 0.2719, 0.7993, 0.8801], ["H", "2i", 0.2755, 0.3915, 0.7597], ["H", "2i", 0.273, 0.7374, 0.3935], ["H", "2i", 0.3332, 0.6577, 0.7384], ["H", "2i", 0.4233, 0.1042, -0.0803], ["H", "2i", 0.4922, 0.3694, -0.0131], ["H", "2i", 0.4823, 0.7444, 0.4078], ["C", "2i", -0.0172, 0.5709, 0.8134], ["C", "2i", 0.0199, 0.7245, 0.8488], ["C", "2i", 0.1307, 0.1582, 0.0584], ["C", "2i", 0.138, 0.4365, 0.7184], ["C", "2i", 0.2044, 0.4581, 0.1294], ["C", "2i", 0.1979, 0.4923, 0.5591], ["C", "2i", 0.2152, 0.7682, 0.7912], ["C", "2i", 0.2087, 0.9247, 0.6814], ["C", "2i", 0.3129, 0.1917, -0.0022], ["C", "2i", 0.3504, 0.3423, 0.0345], ["O", "2i", 0.0522, -0.0005, 0.6338], ["O", "2i", 0.1075, 0.6408, 0.5101], ["O", "2i", 0.3407, 0.3817, 0.4835], ["O", "2i", 0.3773, 0.7984, 0.3525], ["O", "2i", 0.3645, 0.9753, 0.6367]], "relaxed_in": "r²SCAN+rVV10", "starting_structure": "a measured one from the Crystallography Open Database"}, "ground_state": {"method": "r²SCAN+rVV10", "program": "our DFT code", "energy_above_hull_meV_per_atom": 117, "magnetic_order": "none"}, "notes_on_the_results": {"notes": ["The remaining notes are on the crystal's structure and ground state.", "The crystal's relaxation moved far from the starting structure.", "Its volume ends 8% smaller and its cell's c ends 10% shorter than in the measured structure from which it began. The calculation leaves out thermal and zero-point expansion."]}, "run_times": {"this_property": ["Our DFT code, r²SCAN+rVV10 single point with Bader charges (52 atoms, 90 k-points): 50 s on 16 vCPUs (AMD EPYC)."]}}